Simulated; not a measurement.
{"series": "Core levels after adsorption of compounds of Ga on bare Rh(111)", "what_changes": "the ligands", "about": "These values are gathered from the members' own records, and the series may have further members that aren't given here. A pair of members is compared in the methods that have both. The methods disagree on it if two put it in opposite orders, each by more than any stated margin, and it's otherwise too close to tell if one is within that margin. Signs are counted likewise. A percentage is null where the mean size is within the margin. Agreement between methods doesn't show that they're right.", "quantities": [{"quantity": "Ga 2p3/2 binding energy from the Fermi level, in eV", "methods_and_checks": ["Plane-wave PAW DFT in VASP 6.6.1, as the difference of total energies with and without a core hole, corrected on a surface for the hole's periodic images. Each functional takes the same structure, which r²SCAN+rVV10 in our DFT code relaxed, mostly from a learned potential's proposal. Each element's binding energies are tied to one measured line, so the functionals' agreement on their size shows little, and it's their changes between members that test them. The runs have a frozen core, and on our test molecules r²SCAN's 2p shifts of Al, Si, P and S were on average 6 to 7% larger than all-electron PySCF's, by up to 0.6 eV, and some metals' were off by as large a share or more. A small shift whose initial- and final-state parts nearly cancel can be off by a larger one. A member with unlike atoms of an element gives the sort that its note names. Unless the quantity names an element, that atom can be of another element from one member to the next, as the one that binds comes first. Outside metals each face has its own zero, its vacuum level, so a change of binding energy between faces includes that of their potentials, and spectra wouldn't show it as it stands. Members can differ in their site and coverage, and their own records have the known errors."], "members": [{"member": "GaCl3", "note": "2p3/2 of Ga in GaCl3, bonded to 3 Cl, and to Rh of the surface; its sort is unchecked against measurements", "r²SCAN": 1116.77, "RPBE": 1116.7, "PBEsol": 1116.64}, {"member": "GaEt3", "note": "2p3/2 of Ga in GaEt3 (which has no bond to the surface), bonded to 3 C; its own record has a doubt; its sort is unchecked against measurements", "r²SCAN": 1117.11, "RPBE": 1117.01, "PBEsol": 1116.92}], "agreement": {"margin": 0.1, "all methods": {"on_each_member's_sign": {"agree": 2, "disagree": 0}, "on_each_pair's_order": {"agree": 1, "disagree": 0}}, "RPBE against r²SCAN": {"on_each_member's_sign": {"agree": 2, "disagree": 0}, "on_each_pair's_order": {"agree": 1, "disagree": 0}, "mean_difference": -0.085, "mean_absolute_difference_as_percent_of_the_mean_size": 0.0, "mean_absolute_difference_in_changes_between_members_as_percent_of_their_mean_size": 8.8}, "PBEsol against r²SCAN": {"on_each_member's_sign": {"agree": 2, "disagree": 0}, "on_each_pair's_order": {"agree": 1, "disagree": 0}, "mean_difference": -0.16, "mean_absolute_difference_as_percent_of_the_mean_size": 0.0, "mean_absolute_difference_in_changes_between_members_as_percent_of_their_mean_size": 17.6}}}]}